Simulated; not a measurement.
{"formula": "Fr2BiF6", "space_group": "P-3m1", "property": "relaxed structure and formation energy", "method": {"name": "r²SCAN", "program": "dft", "known_error": "On oxides and halides in our tests, it missed measured formation enthalpies by 0.07 eV per atom and volumes by 1% on average."}, "notes": ["A learned potential took the relaxation's first steps, and DFT finished it. No distortion of lower symmetry was looked for, except any that an order of spins or orbitals brings, so the crystal may be unstable against one.", "The values with spin–orbit coupling rest on a further run, with no atom moved and the spins started along c. All the others leave it out. In our tests on four compounds of Pb, formation energies lay 0.12 eV per atom below measured enthalpies on average without the coupling, and 0.03 below with it.", "The formation energy is relative to bcc Fr (a calculated form, as the solid has never been made), rhombohedral Bi and F₂ molecules.", "Our list of phases has no other structure of this formula, so none was compared.", "Nearly all the compounds of Fr from which the hull is built are copies of like elements' compounds, so a missing competing phase is likelier than usual.", "Francium has no stable isotope, so this crystal is radioactive.", "Its gap is called direct or indirect in the zone of the magnetic cell, which is twice as large as the crystal's primitive cell and folds its bands.", "r²SCAN can choose the wrong magnetic order, or give one to a crystal that really has none."], "caution": "Some of these results are doubtful; see the notes after them.", "values": {"formation_energy_eV_per_atom": -2.618, "energy_above_hull_meV_per_atom": 12, "band_gap_eV": 0.59, "gap_is_direct": false, "least_direct_gap_eV": 0.72, "density_g_per_cm3": 6.57, "volume_Å3_per_atom": 21.59, "magnetic_order": "antiferromagnetic", "kind_of_order_is_decided_in_this_method": true, "net_moment_μB_per_formula_unit": 0.0, "formation_energy_with_spin_orbit_eV_per_atom": -2.556, "band_gap_with_spin_orbit_eV": 0.58, "dimensions_of_bonding": 3, "is_polar": false, "nearest_neighbours_Å": {"Bi–F": 2.14, "Fr–F": 3.16}, "neighbours": {"Fr": "12 F (3 at 3.16, 6 at 3.34 and 3 at 3.35 Å) [FrF₁₂ anticuboctahedron]", "Bi": "6 F at 2.14 Å [BiF₆ octahedron, angles 86 to 94°]", "F": "1 Bi at 2.14 Å and 4 Fr (1 at 3.16, 2 at 3.34 and 1 at 3.35 Å)"}, "lowest_mixture_of_other_formulas": [{"formula": "Fr3BiF8", "space_group": "P6_3mc", "share_of_atoms": 0.667, "formation_energy_eV_per_atom": -2.583, "structure_is_by_analogy": true}, {"formula": "FrBi2F7", "space_group": "C2/c", "share_of_atoms": 0.185, "formation_energy_eV_per_atom": -2.693, "structure_is_by_analogy": true}, {"formula": "Fr2BiF5", "space_group": "Pnma", "share_of_atoms": 0.148, "formation_energy_eV_per_atom": -2.763, "structure_is_by_analogy": true}], "energy_above_that_mixture_meV_per_atom": 12}, "structure": {"cell": {"a": 6.636, "c": 5.096}, "sites": [["Fr", "2d", "1/3", "2/3", 0.2974], ["Bi", "1a", 0, 0, 0], ["F", "6i", 0.1568, 0.8432, 0.7732]], "relaxed_in": "r²SCAN", "before_relaxation": {"source": "a guess, made by putting other elements into another crystal's structure, with its cell estimated from like compounds, by learned potentials and a fit to DFT's volumes", "space_group": "P-3m1", "cell": {"a": 6.623, "c": 5.114}, "sites": [["Fr", "2d", "1/3", "2/3", 0.2966], ["Bi", "1a", 0, 0, 0], ["F", "6i", 0.1603, 0.8397, 0.7707]]}}, "notes_on_the_results": {"notes": ["The hull is built from a list of measured and predicted phases of these elements, in the same method. Most of those were relaxed by a learned potential and then loosely by DFT, which in a few left the potential's cell as it was. Unlike the crystal, the competing phases and elements weren't searched for opposed orders of spins that no one atom holds, which could lower some of them.", "The relaxed crystal is itself among the listed phases, one built by analogy with a form of Cs₂BiF₆.", "Each spin is spread over several atoms or lies between them. The spin density's absolute value adds up to 1.11 μB per formula unit, and the moments within atomic spheres, without their signs, to 0.87. The state that counts as parallel spins has a net moment of 1.00 μB per formula unit.", "Spin–orbit coupling changes the gap by at most a third, and on average narrows the direct gaps by under a third of the least one, so the bands are taken not to be inverted by it.", "Where a spin is spread over several atoms, as here, the gap in r²SCAN was typically about half of HSE06's in our tests.", "By the formula's charges, its Bi has a partly filled s shell, so in the real crystal those ions may split into two valences, and have no moments. In our tests the lowest forms of BaBiO₃, SrBiO₃ and BiO₂ had two Bi sites and no moments."]}, "run_times": {"relaxation_and_ground_state": ["The learned potential PET-MAD, first guess at the structure, which DFT may not use (9 atoms): 20 s on 4 vCPUs (Intel Xeon).", "r²SCAN single point, 24 runs: from 9 s (9 atoms, 80 k-points, light settings) to 5.3 min (18 atoms, 144 k-points, spin-polarised) on 4 vCPUs, summing to 25 min.", "r²SCAN single point (18 atoms, 40 k-points, spin-polarised, light settings): 14 s on 16 vCPUs (Intel Xeon).", "r²SCAN relaxation, 2 runs (9 atoms, 150 k-points, spin-polarised): 16 s (2 steps) and 37 s (7 steps) on 16 vCPUs (Intel Xeon).", "r²SCAN single point with band energies, 3 runs (18 atoms, spin-polarised): from 2.2 min (36 k-points, bands at 12 k-points) to 5.3 min (144 k-points, bands at 103 k-points) on 4 vCPUs (Intel Xeon), summing to 12 min.", "r²SCAN+SOC single point with band energies (18 atoms, 36 k-points, bands at 12 k-points): 23 min on 4 vCPUs (Intel Xeon).", "r²SCAN+SOC single point with band energies (18 atoms, 36 k-points, with a search for the band edges over many further k-points): 39 min on 16 vCPUs (Intel Xeon).", "Together these used 15 vCPU-hours."]}}